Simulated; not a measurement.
{"material": "amorphous Ta₀.₇Sc₀.₃O₂.₂ on 4H-SiC", "family": "amorphous insulators on GaN and silicon carbide", "design": {"channel": "4H-SiC", "host": "Ta", "guest": "Sc", "share": 0.3, "nitrogen": 0}, "what": "one periodic stack of amorphous Ta₀.₇Sc₀.₃O₂.₂ and 4H-SiC(0001), with two interfaces", "formula": "Sc9Ta21C120H24O78Si120", "method": "Quenched from the melt with the learned potential PET-MAD, and partly relaxed in r²SCAN with the channel's inner planes held. The barriers use this stack's line-up, HSE06 edges for the channel, and dielectric-dependent PBE0 edges for the vibrating glass. The channel is two mirrored halves, whose backs are capped with hydrogen and face each other across a gap.", "check_against_measurements": {"summary": "Barriers for holes were compared with 18 photoemission values from three groups, mostly of simple oxides on GaN. A change of insulator within one group's values was 0.63 eV off, against 1.03 eV for predicting no change, but among the metal oxides alone it was hardly better than predicting no change. Barriers for electrons failed the same check (1.6 eV off, no better than no change), and oxynitrides, the interface's own dipole and the other properties are unchecked.", "properties": {"barrier for holes": {"bar": "missed, with an error in a change of 0.63 eV, where 0.5 was allowed and predicting no change gives 1.03", "least_change_taken_as_resolved": "0.65 eV"}}, "failed": {"barrier for electrons": "an error in a change of 1.63 eV, against a bar of 0.50 and 1.60 for predicting no change"}}, "known_limit": "Against 12 measured cases on GaN and SiC, ten of this method's conduction edges were within about 0.8 eV, as often high as low. MgO's was about 3 eV too low, and that of an oxide of Al and Ti 1.5 eV too high. So a change in the barrier for electrons between insulators was no better than predicting none.", "caveats": ["By our own rule, a cell is partly crystallised if its cations' strongest Bragg peak is over half a perfect crystal's. Glassy ones have 0.15 to 0.4 of it, and some lie between.", "The hybrid's gaps of these glasses can miss those of real films by about 2 eV either way. Silica's is 9.9 eV against a measured 8.9 (Afanas'ev and Stesmans, 2000), and MgO's barriers on GaN are 2.3 eV for holes and 0.1 for electrons, against a measured 1.2 and 2.8 (Supardan and colleagues, 2019)."], "quench_ps": 13.8, "partly_crystallised": false, "strongest_bragg_peak_of_the_cations": 0.306, "barriers_ev": {"electrons": 0.546, "holes": 2.146}, "r2scan_gap_at_one_k_point_ev": 1.943, "largest_force_left_ev_angstrom": 0.086, "structure_from_learned_potential": {"lattice_angstrom": [[9.228, 5.328, 0.0], [-9.228, 5.328, 0.0], [0.0, 0.0, 46.611]], "sites_fractional": [["Si", 0.0012, 0.503, 0.5873], ["Si", 0.166, 0.8362, 0.5887], ["Si", 0.0004, 0.0032, 0.589], ["Si", 0.1677, 0.3372, 0.588], ["Si", 0.3339, 0.6694, 0.5878], ["Si", 0.3338, 0.1694, 0.5875], ["Si", 0.5019, 0.5068, 0.5881], ["Si", 0.6668, 0.8389, 0.5886], ["Si", 0.5006, 0.0071, 0.589], ["Si", 0.6676, 0.3398, 0.5881], ["Si", 0.8338, 0.6704, 0.5875], ["Si", 0.8318, 0.1674, 0.5884], ["C", 0.168, 0.6699, 0.5747], ["C", 0.3339, 0.0027, 0.5745], ["C", 0.1674, 0.1703, 0.5748], ["C", 0.3347, 0.5034, 0.5743], ["C", 0.4998, 0.8383, 0.5753], ["C", 0.5004, 0.3383, 0.5748], ["C", 0.6673, 0.6723, 0.5745], ["C", 0.8332, 0.0022, 0.5749], ["C", 0.6673, 0.1719, 0.5749], ["C", 0.8345, 0.5032, 0.5744], ["C", 0.9999, 0.8361, 0.5745], ["C", 0.9991, 0.3341, 0.5747], ["Si", 0.167, 0.6675, 0.5341], ["Si", 0.3334, 0.0002, 0.5341], ["Si", 0.1667, 0.1672, 0.5342], ["Si", 0.3336, 0.5004, 0.5339], ["Si", 0.4999, 0.8344, 0.5343], ["Si", 0.4999, 0.3342, 0.5341], ["Si", 0.6668, 0.668, 0.534], ["Si", 0.8332, 0.0, 0.5343], ["Si", 0.6667, 0.1676, 0.5342], ["Si", 0.8335, 0.5003, 0.5339], ["Si", 0.9999, 0.8339, 0.5342], ["Si", 0.9995, 0.333, 0.5341], ["C", 0.1667, 0.5, 0.5205], ["C", 0.3333, 0.8333, 0.5205], ["C", 0.1667, 1.0, 0.5205], ["C", 0.3333, 0.3333, 0.5205], ["C", 0.5, 0.6667, 0.5205], ["C", 0.5, 0.1667, 0.5205], ["C", 0.6667, 0.5, 0.5205], ["C", 0.8333, 0.8333, 0.5205], ["C", 0.6667, 1.0, 0.5205], ["C", 0.8333, 0.3333, 0.5205], ["C", 0.0, 0.6667, 0.5205], ["C", 0.0, 0.1667, 0.5205], ["Si", 0.1667, 0.5, 0.4799], ["Si", 0.3333, 0.8333, 0.4799], ["Si", 0.1667, 1.0, 0.4799], ["Si", 0.3333, 0.3333, 0.4799], ["Si", 0.5, 0.6667, 0.4799], ["Si", 0.5, 0.1667, 0.4799], ["Si", 0.6667, 0.5, 0.4799], ["Si", 0.8333, 0.8333, 0.4799], ["Si", 0.6667, 1.0, 0.4799], ["Si", 0.8333, 0.3333, 0.4799], ["Si", 0.0, 0.6667, 0.4799], ["Si", 0.0, 0.1667, 0.4799], ["C", 0.1667, 0.6667, 0.4664], ["C", 0.3333, 0.0, 0.4664], ["C", 0.1667, 0.1667, 0.4664], ["C", 0.3333, 0.5, 0.4664], ["C", 0.5, 0.8333, 0.4664], ["C", 0.5, 0.3333, 0.4664], ["C", 0.6667, 0.6667, 0.4664], ["C", 0.8333, 0.0, 0.4664], ["C", 0.6667, 0.1667, 0.4664], ["C", 0.8333, 0.5, 0.4664], ["C", 0.0, 0.8333, 0.4664], ["C", 0.0, 0.3333, 0.4664], ["Si", 0.1667, 0.6667, 0.4259], ["Si", 0.3333, 0.0, 0.4259], ["Si", 0.1667, 0.1667, 0.4259], ["Si", 0.3333, 0.5, 0.4259], ["Si", 0.5, 0.8333, 0.4259], ["Si", 0.5, 0.3333, 0.4259], ["Si", 0.6667, 0.6667, 0.4259], ["Si", 0.8333, 0.0, 0.4259], ["Si", 0.6667, 0.1667, 0.4259], ["Si", 0.8333, 0.5, 0.4259], ["Si", 0.0, 0.8333, 0.4259], ["Si", 0.0, 0.3333, 0.4259], ["C", 1.0, 0.5, 0.4125], ["C", 0.1667, 0.8333, 0.4125], ["C", 0.0, 0.0, 0.4125], ["C", 0.1667, 0.3333, 0.4125], ["C", 0.3333, 0.6667, 0.4125], ["C", 0.3333, 0.1667, 0.4125], ["C", 0.5, 0.5, 0.4125], ["C", 0.6667, 0.8333, 0.4125], ["C", 0.5, 1.0, 0.4125], ["C", 0.6667, 0.3333, 0.4125], ["C", 0.8333, 0.6667, 0.4125], ["C", 0.8333, 0.1667, 0.4125], ["Si", 1.0, 0.5, 0.3719], ["Si", 0.1667, 0.8333, 0.3719], ["Si", 0.0, 0.0, 0.3719], ["Si", 0.1667, 0.3333, 0.3719], ["Si", 0.3333, 0.6667, 0.3719], ["Si", 0.3333, 0.1667, 0.3719], ["Si", 0.5, 0.5, 0.3719], ["Si", 0.6667, 0.8333, 0.3719], ["Si", 0.5, 1.0, 0.3719], ["Si", 0.6667, 0.3333, 0.3719], ["Si", 0.8333, 0.6667, 0.3719], ["Si", 0.8333, 0.1667, 0.3719], ["C", 0.1667, 0.6667, 0.3583], ["C", 0.3333, 0.0, 0.3583], ["C", 0.1667, 0.1667, 0.3583], ["C", 0.3333, 0.5, 0.3583], ["C", 0.5, 0.8333, 0.3583], ["C", 0.5, 0.3333, 0.3583], ["C", 0.6667, 0.6667, 0.3583], ["C", 0.8333, 0.0, 0.3583], ["C", 0.6667, 0.1667, 0.3583], ["C", 0.8333, 0.5, 0.3583], ["C", 0.0, 0.8333, 0.3583], ["C", 0.0, 0.3333, 0.3583], ["H", 0.1667, 0.6667, 0.3354], ["H", 0.3333, 0.0, 0.3354], ["H", 0.1667, 0.1667, 0.3354], ["H", 0.3333, 0.5, 0.3354], ["H", 0.5, 0.8333, 0.3354], ["H", 0.5, 0.3333, 0.3354], ["H", 0.6667, 0.6667, 0.3354], ["H", 0.8333, 0.0, 0.3354], ["H", 0.6667, 0.1667, 0.3354], ["H", 0.8333, 0.5, 0.3354], ["H", 0.0, 0.8333, 0.3354], ["H", 0.0, 0.3333, 0.3354], ["Si", 0.9986, 0.5002, 0.0018], ["Si", 0.1695, 0.8379, 0.0003], ["Si", 0.0002, 0.0017, 0.0008], ["Si", 0.1625, 0.3336, 0.0008], ["Si", 0.3305, 0.6662, 0.9995], ["Si", 0.3339, 0.1692, 0.9995], ["Si", 0.4985, 0.5003, 0.0005], ["Si", 0.6649, 0.8297, 0.9997], ["Si", 0.4995, 0.0044, 0.999], ["Si", 0.6668, 0.338, 0.999], ["Si", 0.8337, 0.6666, 0.002], ["Si", 0.832, 0.1694, 0.0001], ["C", 0.1657, 0.6686, 0.0136], ["C", 0.3345, 0.0026, 0.0137], ["C", 0.166, 0.1683, 0.0133], ["C", 0.3308, 0.5002, 0.0137], ["C", 0.4996, 0.835, 0.012], ["C", 0.5003, 0.3347, 0.0133], ["C", 0.6662, 0.6668, 0.014], ["C", 0.831, 0.0002, 0.0125], ["C", 0.666, 0.1695, 0.0127], ["C", 0.8326, 0.4999, 0.0144], ["C", 0.0011, 0.8358, 0.0135], ["C", 0.9976, 0.333, 0.0143], ["Si", 0.1668, 0.6672, 0.0541], ["Si", 0.3339, 0.0006, 0.054], ["Si", 0.1669, 0.1671, 0.054], ["Si", 0.3328, 0.4999, 0.054], ["Si", 0.4999, 0.8337, 0.0534], ["Si", 0.5002, 0.3333, 0.0538], ["Si", 0.6663, 0.6666, 0.0543], ["Si", 0.8326, 1.0, 0.0538], ["Si", 0.6663, 0.1673, 0.0537], ["Si", 0.8328, 0.4995, 0.0545], ["Si", 0.0006, 0.834, 0.0542], ["Si", 0.9995, 0.3332, 0.0545], ["C", 0.1667, 0.5, 0.0674], ["C", 0.3333, 0.8333, 0.0674], ["C", 0.1667, 1.0, 0.0674], ["C", 0.3333, 0.3333, 0.0674], ["C", 0.5, 0.6667, 0.0674], ["C", 0.5, 0.1667, 0.0674], ["C", 0.6667, 0.5, 0.0674], ["C", 0.8333, 0.8333, 0.0674], ["C", 0.6667, 1.0, 0.0674], ["C", 0.8333, 0.3333, 0.0674], ["C", 0.0, 0.6667, 0.0674], ["C", 0.0, 0.1667, 0.0674], ["Si", 0.1667, 0.5, 0.108], ["Si", 0.3333, 0.8333, 0.108], ["Si", 0.1667, 1.0, 0.108], ["Si", 0.3333, 0.3333, 0.108], ["Si", 0.5, 0.6667, 0.108], ["Si", 0.5, 0.1667, 0.108], ["Si", 0.6667, 0.5, 0.108], ["Si", 0.8333, 0.8333, 0.108], ["Si", 0.6667, 1.0, 0.108], ["Si", 0.8333, 0.3333, 0.108], ["Si", 0.0, 0.6667, 0.108], ["Si", 0.0, 0.1667, 0.108], ["C", 0.1667, 0.6667, 0.1216], ["C", 0.3333, 0.0, 0.1216], ["C", 0.1667, 0.1667, 0.1216], ["C", 0.3333, 0.5, 0.1216], ["C", 0.5, 0.8333, 0.1216], ["C", 0.5, 0.3333, 0.1216], ["C", 0.6667, 0.6667, 0.1216], ["C", 0.8333, 0.0, 0.1216], ["C", 0.6667, 0.1667, 0.1216], ["C", 0.8333, 0.5, 0.1216], ["C", 0.0, 0.8333, 0.1216], ["C", 0.0, 0.3333, 0.1216], ["Si", 0.1667, 0.6667, 0.1621], ["Si", 0.3333, 0.0, 0.1621], ["Si", 0.1667, 0.1667, 0.1621], ["Si", 0.3333, 0.5, 0.1621], ["Si", 0.5, 0.8333, 0.1621], ["Si", 0.5, 0.3333, 0.1621], ["Si", 0.6667, 0.6667, 0.1621], ["Si", 0.8333, 0.0, 0.1621], ["Si", 0.6667, 0.1667, 0.1621], ["Si", 0.8333, 0.5, 0.1621], ["Si", 0.0, 0.8333, 0.1621], ["Si", 0.0, 0.3333, 0.1621], ["C", 1.0, 0.5, 0.1754], ["C", 0.1667, 0.8333, 0.1754], ["C", 0.0, 0.0, 0.1754], ["C", 0.1667, 0.3333, 0.1754], ["C", 0.3333, 0.6667, 0.1754], ["C", 0.3333, 0.1667, 0.1754], ["C", 0.5, 0.5, 0.1754], ["C", 0.6667, 0.8333, 0.1754], ["C", 0.5, 1.0, 0.1754], ["C", 0.6667, 0.3333, 0.1754], ["C", 0.8333, 0.6667, 0.1754], ["C", 0.8333, 0.1667, 0.1754], ["Si", 1.0, 0.5, 0.2161], ["Si", 0.1667, 0.8333, 0.2161], ["Si", 0.0, 0.0, 0.2161], ["Si", 0.1667, 0.3333, 0.2161], ["Si", 0.3333, 0.6667, 0.2161], ["Si", 0.3333, 0.1667, 0.2161], ["Si", 0.5, 0.5, 0.2161], ["Si", 0.6667, 0.8333, 0.2161], ["Si", 0.5, 1.0, 0.2161], ["Si", 0.6667, 0.3333, 0.2161], ["Si", 0.8333, 0.6667, 0.2161], ["Si", 0.8333, 0.1667, 0.2161], ["C", 0.1667, 0.6667, 0.2296], ["C", 0.3333, 0.0, 0.2296], ["C", 0.1667, 0.1667, 0.2296], ["C", 0.3333, 0.5, 0.2296], ["C", 0.5, 0.8333, 0.2296], ["C", 0.5, 0.3333, 0.2296], ["C", 0.6667, 0.6667, 0.2296], ["C", 0.8333, 0.0, 0.2296], ["C", 0.6667, 0.1667, 0.2296], ["C", 0.8333, 0.5, 0.2296], ["C", 0.0, 0.8333, 0.2296], ["C", 0.0, 0.3333, 0.2296], ["H", 0.1667, 0.6667, 0.2526], ["H", 0.3333, 0.0, 0.2526], ["H", 0.1667, 0.1667, 0.2526], ["H", 0.3333, 0.5, 0.2526], ["H", 0.5, 0.8333, 0.2526], ["H", 0.5, 0.3333, 0.2526], ["H", 0.6667, 0.6667, 0.2526], ["H", 0.8333, 0.0, 0.2526], ["H", 0.6667, 0.1667, 0.2526], ["H", 0.8333, 0.5, 0.2526], ["H", 0.0, 0.8333, 0.2526], ["H", 0.0, 0.3333, 0.2526], ["Ta", 0.5357, 0.6258, 0.7615], ["O", 0.8181, 0.653, 0.6223], ["O", 0.4603, 0.6663, 0.91], ["O", 0.1645, 0.842, 0.6232], ["O", 0.7139, 0.777, 0.7786], ["Ta", 0.6932, 0.5228, 0.6516], ["O", 0.0975, 0.4463, 0.8721], ["O", 0.1815, 0.8456, 0.9651], ["O", 0.6246, 0.5511, 0.7388], ["Ta", 0.1359, 0.4796, 0.6485], ["O", 0.7674, 0.8992, 0.8331], ["O", 0.7724, 0.2765, 0.8327], ["O", 0.0834, 0.4235, 0.724], ["O", 0.9973, 0.0023, 0.9653], ["Ta", 0.2842, 0.8744, 0.755], ["O", 0.1742, 0.0379, 0.9137], ["O", 0.3248, 0.5466, 0.6732], ["O", 0.8548, 0.868, 0.9106], ["O", 0.8262, 0.084, 0.6837], ["O", 0.4758, 0.0071, 0.7515], ["O", 0.1941, 0.9633, 0.7746], ["O", 0.3267, 0.0569, 0.6736], ["O", 0.6581, 0.3511, 0.6234], ["Ta", 0.696, 0.0318, 0.6545], ["O", 0.0057, 0.3398, 0.6716], ["O", 0.8381, 0.183, 0.9645], ["O", 0.8215, 0.3375, 0.9207], ["O", 0.0127, 0.5036, 0.6223], ["Ta", 0.7415, 0.0656, 0.8315], ["Sc", 0.3943, 0.369, 0.8199], ["Ta", 0.9912, 0.3973, 0.8385], ["Ta", 0.0116, 0.0312, 0.9259], ["O", 0.5023, 0.0204, 0.9637], ["Ta", 0.3957, 0.9331, 0.8759], ["O", 0.3707, 0.4979, 0.8483], ["Ta", 0.9857, 0.3426, 0.9375], ["O", 0.4271, 0.6669, 0.7359], ["O", 0.1697, 0.3562, 0.623], ["Sc", 0.7732, 0.5008, 0.7483], ["O", 0.8169, 0.6023, 0.7887], ["Sc", 0.16, 0.6845, 0.9381], ["O", 0.5132, 0.028, 0.6243], ["Sc", 0.2557, 0.6052, 0.7115], ["O", 0.2891, 0.8327, 0.9102], ["O", 0.6374, 0.6467, 0.6702], ["Sc", 0.6534, 0.1212, 0.9321], ["O", 0.3373, 0.1619, 0.6228], ["Sc", 0.1448, 0.9808, 0.6474], ["O", 0.3319, 0.8959, 0.8118], ["Ta", 0.7354, 0.4347, 0.8164], ["Ta", 0.3023, 0.5316, 0.8808], ["O", 0.2763, 0.9839, 0.8573], ["O", 0.0305, 0.8641, 0.6816], ["O", 0.4267, 0.4575, 0.7823], ["O", 0.7191, 0.3387, 0.7798], ["Sc", 0.3271, 0.0219, 0.9375], ["Ta", 0.9061, 0.2687, 0.7108], ["O", 0.9961, 0.4933, 0.9662], ["Ta", 0.8001, 0.7597, 0.8124], ["O", 0.4925, 0.5033, 0.966], ["O", 0.1382, 0.6292, 0.6757], ["Sc", 0.6858, 0.1548, 0.7589], ["Ta", 0.7889, 0.5276, 0.9363], ["O", 0.7747, 0.3249, 0.7237], ["O", 0.3044, 0.3918, 0.9035], ["O", 0.5386, 0.3527, 0.6696], ["O", 0.1469, 0.3347, 0.9653], ["O", 0.6787, 0.3557, 0.9638], ["O", 0.3306, 0.1646, 0.965], ["O", 0.1554, 0.5029, 0.9224], ["O", 0.3327, 0.7342, 0.8583], ["O", 0.2344, 0.1636, 0.8188], ["O", 0.9673, 0.6326, 0.9201], ["O", 0.3191, 0.6564, 0.9646], ["O", 0.8452, 0.5541, 0.6762], ["O", 0.5391, 0.8465, 0.6707], ["O", 0.9942, 0.1934, 0.9158], ["O", 0.4895, 0.09, 0.9062], ["O", 0.6844, 0.0524, 0.795], ["O", 0.5159, 0.5285, 0.6235], ["O", 0.2239, 0.7927, 0.7184], ["Ta", 0.0223, 0.7006, 0.6945], ["O", 0.3366, 0.6572, 0.6234], ["O", 0.8173, 0.15, 0.6234], ["Ta", 0.4828, 0.1716, 0.6522], ["O", 0.581, 0.0065, 0.8576], ["O", 0.2341, 0.7016, 0.7738], ["O", 0.8522, 0.1421, 0.7412], ["O", 0.6637, 0.9536, 0.9162], ["Sc", 0.3341, 0.485, 0.9425], ["Ta", 0.6537, 0.7785, 0.9246], ["O", 0.5436, 0.32, 0.8275], ["O", 0.6326, 0.151, 0.6709], ["O", 0.6775, 0.5945, 0.919], ["Ta", 0.4967, 0.6764, 0.6514], ["O", 0.9234, 0.533, 0.8372], ["O", 0.9495, 0.658, 0.7311], ["O", 0.0055, 0.8564, 0.8219], ["O", 0.8358, 0.658, 0.9672], ["O", 0.6924, 0.5963, 0.834], ["O", 0.9474, 0.1968, 0.8374], ["Ta", 0.3086, 0.7043, 0.813], ["O", 0.6659, 0.8122, 0.9641], ["Ta", 0.2022, 0.9802, 0.8169], ["O", 0.1502, 0.5034, 0.814], ["O", 0.6525, 0.843, 0.6243], ["O", 0.4683, 0.7132, 0.8], ["O", 0.0082, 0.0085, 0.6234]]}, "structure_after_r2scan": {"lattice_angstrom": [[9.228, 5.328, 0.0], [-9.228, 5.328, 0.0], [0.0, 0.0, 46.611]], "sites_fractional": [["Si", 0.0015, 0.5003, 0.5872], ["Si", 0.166, 0.8334, 0.5885], ["Si", 0.0009, 0.0002, 0.589], ["Si", 0.1678, 0.334, 0.5874], ["Si", 0.3334, 0.6661, 0.5878], ["Si", 0.3338, 0.1664, 0.5875], ["Si", 0.5018, 0.5037, 0.5877], ["Si", 0.6665, 0.8354, 0.588], ["Si", 0.5004, 0.004, 0.5885], ["Si", 0.6677, 0.337, 0.5878], ["Si", 0.8338, 0.6676, 0.5873], ["Si", 0.8315, 0.1644, 0.5879], ["C", 0.168, 0.6674, 0.5747], ["C", 0.3336, 0.0002, 0.5744], ["C", 0.1676, 0.1676, 0.5748], ["C", 0.3346, 0.5009, 0.5742], ["C", 0.4994, 0.8354, 0.5752], ["C", 0.5002, 0.3356, 0.5748], ["C", 0.6675, 0.6696, 0.5744], ["C", 0.8337, 0.9996, 0.5748], ["C", 0.6672, 0.1695, 0.5747], ["C", 0.835, 0.5009, 0.5745], ["C", 0.9998, 0.8335, 0.5745], ["C", 0.999, 0.3318, 0.5746], ["Si", 0.1671, 0.667, 0.5341], ["Si", 0.3333, 0.9997, 0.5341], ["Si", 0.1667, 0.1666, 0.5342], ["Si", 0.3337, 0.5, 0.5339], ["Si", 0.4996, 0.8337, 0.5343], ["Si", 0.4997, 0.3336, 0.5341], ["Si", 0.6669, 0.6676, 0.534], ["Si", 0.8334, 0.9994, 0.5342], ["Si", 0.6666, 0.1673, 0.5341], ["Si", 0.8337, 0.4999, 0.5339], ["Si", 0.9998, 0.8333, 0.5342], ["Si", 0.9995, 0.3326, 0.534], ["C", 0.1667, 0.5, 0.5205], ["C", 0.3333, 0.8333, 0.5205], ["C", 0.1667, 1.0, 0.5205], ["C", 0.3333, 0.3333, 0.5205], ["C", 0.5, 0.6667, 0.5205], ["C", 0.5, 0.1667, 0.5205], ["C", 0.6667, 0.5, 0.5205], ["C", 0.8333, 0.8333, 0.5205], ["C", 0.6667, 1.0, 0.5205], ["C", 0.8333, 0.3333, 0.5205], ["C", 0.0, 0.6667, 0.5205], ["C", 0.0, 0.1667, 0.5205], ["Si", 0.1667, 0.5, 0.4799], ["Si", 0.3333, 0.8333, 0.4799], ["Si", 0.1667, 1.0, 0.4799], ["Si", 0.3333, 0.3333, 0.4799], ["Si", 0.5, 0.6667, 0.4799], ["Si", 0.5, 0.1667, 0.4799], ["Si", 0.6667, 0.5, 0.4799], ["Si", 0.8333, 0.8333, 0.4799], ["Si", 0.6667, 1.0, 0.4799], ["Si", 0.8333, 0.3333, 0.4799], ["Si", 0.0, 0.6667, 0.4799], ["Si", 0.0, 0.1667, 0.4799], ["C", 0.1667, 0.6667, 0.4664], ["C", 0.3333, 0.0, 0.4664], ["C", 0.1667, 0.1667, 0.4664], ["C", 0.3333, 0.5, 0.4664], ["C", 0.5, 0.8333, 0.4664], ["C", 0.5, 0.3333, 0.4664], ["C", 0.6667, 0.6667, 0.4664], ["C", 0.8333, 0.0, 0.4664], ["C", 0.6667, 0.1667, 0.4664], ["C", 0.8333, 0.5, 0.4664], ["C", 0.0, 0.8333, 0.4664], ["C", 0.0, 0.3333, 0.4664], ["Si", 0.1667, 0.6667, 0.4259], ["Si", 0.3333, 0.0, 0.4259], ["Si", 0.1667, 0.1667, 0.4259], ["Si", 0.3333, 0.5, 0.4259], ["Si", 0.5, 0.8333, 0.4259], ["Si", 0.5, 0.3333, 0.4259], ["Si", 0.6667, 0.6667, 0.4259], ["Si", 0.8333, 0.0, 0.4259], ["Si", 0.6667, 0.1667, 0.4259], ["Si", 0.8333, 0.5, 0.4259], ["Si", 0.0, 0.8333, 0.4259], ["Si", 0.0, 0.3333, 0.4259], ["C", 1.0, 0.5, 0.4125], ["C", 0.1667, 0.8333, 0.4125], ["C", 0.0, 0.0, 0.4125], ["C", 0.1667, 0.3333, 0.4125], ["C", 0.3333, 0.6667, 0.4125], ["C", 0.3333, 0.1667, 0.4125], ["C", 0.5, 0.5, 0.4125], ["C", 0.6667, 0.8333, 0.4125], ["C", 0.5, 1.0, 0.4125], ["C", 0.6667, 0.3333, 0.4125], ["C", 0.8333, 0.6667, 0.4125], ["C", 0.8333, 0.1667, 0.4125], ["Si", 1.0, 0.5, 0.3719], ["Si", 0.1667, 0.8333, 0.3719], ["Si", 0.0, 0.0, 0.3719], ["Si", 0.1667, 0.3333, 0.3719], ["Si", 0.3333, 0.6667, 0.3719], ["Si", 0.3333, 0.1667, 0.3719], ["Si", 0.5, 0.5, 0.3719], ["Si", 0.6667, 0.8333, 0.3719], ["Si", 0.5, 1.0, 0.3719], ["Si", 0.6667, 0.3333, 0.3719], ["Si", 0.8333, 0.6667, 0.3719], ["Si", 0.8333, 0.1667, 0.3719], ["C", 0.1667, 0.6667, 0.3583], ["C", 0.3333, 0.0, 0.3583], ["C", 0.1667, 0.1667, 0.3583], ["C", 0.3333, 0.5, 0.3583], ["C", 0.5, 0.8333, 0.3583], ["C", 0.5, 0.3333, 0.3583], ["C", 0.6667, 0.6667, 0.3583], ["C", 0.8333, 0.0, 0.3583], ["C", 0.6667, 0.1667, 0.3583], ["C", 0.8333, 0.5, 0.3583], ["C", 0.0, 0.8333, 0.3583], ["C", 0.0, 0.3333, 0.3583], ["H", 0.1667, 0.6667, 0.3354], ["H", 0.3333, 0.0, 0.3354], ["H", 0.1667, 0.1667, 0.3354], ["H", 0.3333, 0.5, 0.3354], ["H", 0.5, 0.8333, 0.3354], ["H", 0.5, 0.3333, 0.3354], ["H", 0.6667, 0.6667, 0.3354], ["H", 0.8333, 0.0, 0.3354], ["H", 0.6667, 0.1667, 0.3354], ["H", 0.8333, 0.5, 0.3354], ["H", 0.0, 0.8333, 0.3354], ["H", 0.0, 0.3333, 0.3354], ["Si", 0.998, 0.497, 0.0015], ["Si", 0.1691, 0.8349, 0.9999], ["Si", 1.0, 0.9988, 0.0006], ["Si", 0.1619, 0.3303, 0.001], ["Si", 0.3302, 0.6635, 0.9994], ["Si", 0.3336, 0.1657, 0.9989], ["Si", 0.4993, 0.4984, 0.0004], ["Si", 0.6652, 0.8275, 0.9999], ["Si", 0.4996, 0.0015, 0.9988], ["Si", 0.6665, 0.3352, 0.9991], ["Si", 0.8336, 0.664, 0.0015], ["Si", 0.8315, 0.1659, 0.0002], ["C", 0.1653, 0.6659, 0.0133], ["C", 0.3342, 1.0, 0.0134], ["C", 0.1662, 0.1656, 0.0131], ["C", 0.3309, 0.4978, 0.0136], ["C", 0.4995, 0.8325, 0.0119], ["C", 0.4996, 0.332, 0.013], ["C", 0.6668, 0.6648, 0.0139], ["C", 0.8313, 0.9978, 0.0126], ["C", 0.6657, 0.1669, 0.0127], ["C", 0.8327, 0.498, 0.0142], ["C", 0.0007, 0.833, 0.0132], ["C", 0.9971, 0.3305, 0.0143], ["Si", 0.1665, 0.6667, 0.054], ["Si", 0.3338, 0.0001, 0.0538], ["Si", 0.167, 0.1666, 0.0539], ["Si", 0.3327, 0.4995, 0.054], ["Si", 0.4997, 0.8332, 0.0534], ["Si", 0.4999, 0.3327, 0.0536], ["Si", 0.6665, 0.6662, 0.0542], ["Si", 0.8327, 0.9995, 0.0538], ["Si", 0.6662, 0.1668, 0.0536], ["Si", 0.8328, 0.4992, 0.0544], ["Si", 0.0005, 0.8333, 0.054], ["Si", 0.9993, 0.3327, 0.0545], ["C", 0.1667, 0.5, 0.0674], ["C", 0.3333, 0.8333, 0.0674], ["C", 0.1667, 1.0, 0.0674], ["C", 0.3333, 0.3333, 0.0674], ["C", 0.5, 0.6667, 0.0674], ["C", 0.5, 0.1667, 0.0674], ["C", 0.6667, 0.5, 0.0674], ["C", 0.8333, 0.8333, 0.0674], ["C", 0.6667, 1.0, 0.0674], ["C", 0.8333, 0.3333, 0.0674], ["C", 0.0, 0.6667, 0.0674], ["C", 0.0, 0.1667, 0.0674], ["Si", 0.1667, 0.5, 0.108], ["Si", 0.3333, 0.8333, 0.108], ["Si", 0.1667, 1.0, 0.108], ["Si", 0.3333, 0.3333, 0.108], ["Si", 0.5, 0.6667, 0.108], ["Si", 0.5, 0.1667, 0.108], ["Si", 0.6667, 0.5, 0.108], ["Si", 0.8333, 0.8333, 0.108], ["Si", 0.6667, 1.0, 0.108], ["Si", 0.8333, 0.3333, 0.108], ["Si", 0.0, 0.6667, 0.108], ["Si", 0.0, 0.1667, 0.108], ["C", 0.1667, 0.6667, 0.1216], ["C", 0.3333, 0.0, 0.1216], ["C", 0.1667, 0.1667, 0.1216], ["C", 0.3333, 0.5, 0.1216], ["C", 0.5, 0.8333, 0.1216], ["C", 0.5, 0.3333, 0.1216], ["C", 0.6667, 0.6667, 0.1216], ["C", 0.8333, 0.0, 0.1216], ["C", 0.6667, 0.1667, 0.1216], ["C", 0.8333, 0.5, 0.1216], ["C", 0.0, 0.8333, 0.1216], ["C", 0.0, 0.3333, 0.1216], ["Si", 0.1667, 0.6667, 0.1621], ["Si", 0.3333, 0.0, 0.1621], ["Si", 0.1667, 0.1667, 0.1621], ["Si", 0.3333, 0.5, 0.1621], ["Si", 0.5, 0.8333, 0.1621], ["Si", 0.5, 0.3333, 0.1621], ["Si", 0.6667, 0.6667, 0.1621], ["Si", 0.8333, 0.0, 0.1621], ["Si", 0.6667, 0.1667, 0.1621], ["Si", 0.8333, 0.5, 0.1621], ["Si", 0.0, 0.8333, 0.1621], ["Si", 0.0, 0.3333, 0.1621], ["C", 1.0, 0.5, 0.1754], ["C", 0.1667, 0.8333, 0.1754], ["C", 0.0, 0.0, 0.1754], ["C", 0.1667, 0.3333, 0.1754], ["C", 0.3333, 0.6667, 0.1754], ["C", 0.3333, 0.1667, 0.1754], ["C", 0.5, 0.5, 0.1754], ["C", 0.6667, 0.8333, 0.1754], ["C", 0.5, 1.0, 0.1754], ["C", 0.6667, 0.3333, 0.1754], ["C", 0.8333, 0.6667, 0.1754], ["C", 0.8333, 0.1667, 0.1754], ["Si", 1.0, 0.5, 0.2161], ["Si", 0.1667, 0.8333, 0.2161], ["Si", 0.0, 0.0, 0.2161], ["Si", 0.1667, 0.3333, 0.2161], ["Si", 0.3333, 0.6667, 0.2161], ["Si", 0.3333, 0.1667, 0.2161], ["Si", 0.5, 0.5, 0.2161], ["Si", 0.6667, 0.8333, 0.2161], ["Si", 0.5, 1.0, 0.2161], ["Si", 0.6667, 0.3333, 0.2161], ["Si", 0.8333, 0.6667, 0.2161], ["Si", 0.8333, 0.1667, 0.2161], ["C", 0.1667, 0.6667, 0.2296], ["C", 0.3333, 0.0, 0.2296], ["C", 0.1667, 0.1667, 0.2296], ["C", 0.3333, 0.5, 0.2296], ["C", 0.5, 0.8333, 0.2296], ["C", 0.5, 0.3333, 0.2296], ["C", 0.6667, 0.6667, 0.2296], ["C", 0.8333, 0.0, 0.2296], ["C", 0.6667, 0.1667, 0.2296], ["C", 0.8333, 0.5, 0.2296], ["C", 0.0, 0.8333, 0.2296], ["C", 0.0, 0.3333, 0.2296], ["H", 0.1667, 0.6667, 0.2526], ["H", 0.3333, 0.0, 0.2526], ["H", 0.1667, 0.1667, 0.2526], ["H", 0.3333, 0.5, 0.2526], ["H", 0.5, 0.8333, 0.2526], ["H", 0.5, 0.3333, 0.2526], ["H", 0.6667, 0.6667, 0.2526], ["H", 0.8333, 0.0, 0.2526], ["H", 0.6667, 0.1667, 0.2526], ["H", 0.8333, 0.5, 0.2526], ["H", 0.0, 0.8333, 0.2526], ["H", 0.0, 0.3333, 0.2526], ["Ta", 0.5312, 0.5746, 0.7623], ["O", 0.8184, 0.6495, 0.6222], ["O", 0.4597, 0.6502, 0.9098], ["O", 0.1647, 0.8368, 0.623], ["O", 0.7112, 0.7248, 0.7796], ["Ta", 0.6957, 0.5175, 0.6514], ["O", 0.0992, 0.4001, 0.8719], ["O", 0.1815, 0.8393, 0.9645], ["O", 0.6195, 0.4981, 0.7402], ["Ta", 0.1357, 0.4698, 0.648], ["O", 0.762, 0.8452, 0.8338], ["O", 0.7754, 0.228, 0.8335], ["O", 0.0872, 0.392, 0.7236], ["O", 0.9991, 0.9974, 0.9652], ["Ta", 0.2899, 0.8416, 0.7587], ["O", 0.173, 0.0226, 0.9127], ["O", 0.325, 0.5332, 0.6727], ["O", 0.8524, 0.8572, 0.9113], ["O", 0.8259, 0.0652, 0.6816], ["O", 0.4821, 0.9654, 0.7527], ["O", 0.1997, 0.9416, 0.7741], ["O", 0.3297, 0.0485, 0.6732], ["O", 0.6596, 0.3469, 0.6233], ["Ta", 0.6922, 0.0213, 0.6529], ["O", 0.0055, 0.3265, 0.6708], ["O", 0.836, 0.1752, 0.9645], ["O", 0.8208, 0.3259, 0.9204], ["O", 0.0143, 0.4986, 0.6225], ["Ta", 0.7444, 0.016, 0.8314], ["Sc", 0.4043, 0.333, 0.8225], ["Ta", 0.9964, 0.3479, 0.8381], ["Ta", 0.013, 0.0197, 0.9257], ["O", 0.5024, 0.0143, 0.9633], ["Ta", 0.4018, 0.9038, 0.8763], ["O", 0.3811, 0.4672, 0.8503], ["Ta", 0.9854, 0.3327, 0.9374], ["O", 0.4258, 0.6175, 0.7366], ["O", 0.1699, 0.3489, 0.6225], ["Sc", 0.7779, 0.4593, 0.7485], ["O", 0.8204, 0.5554, 0.7896], ["Sc", 0.1585, 0.6736, 0.9385], ["O", 0.5127, 0.0222, 0.6239], ["Sc", 0.255, 0.5783, 0.7126], ["O", 0.2908, 0.8154, 0.9104], ["O", 0.6397, 0.6421, 0.6699], ["Sc", 0.6537, 0.1074, 0.9318], ["O", 0.3379, 0.1569, 0.6228], ["Sc", 0.1444, 0.9718, 0.6477], ["O", 0.3234, 0.8531, 0.8077], ["Ta", 0.738, 0.3832, 0.8164], ["Ta", 0.3051, 0.5065, 0.881], ["O", 0.2877, 0.9502, 0.8549], ["O", 0.0393, 0.8508, 0.683], ["O", 0.4231, 0.4101, 0.7843], ["O", 0.7303, 0.2941, 0.7799], ["Sc", 0.329, 0.0138, 0.9369], ["Ta", 0.9107, 0.2386, 0.7096], ["O", 0.9948, 0.4865, 0.9658], ["Ta", 0.7978, 0.7073, 0.8131], ["O", 0.496, 0.5035, 0.9658], ["O", 0.1387, 0.6136, 0.6773], ["Sc", 0.6946, 0.1112, 0.7582], ["Ta", 0.7893, 0.5188, 0.9362], ["O", 0.7766, 0.288, 0.7237], ["O", 0.3057, 0.3737, 0.9061], ["O", 0.5395, 0.3472, 0.6694], ["O", 0.1458, 0.3302, 0.9655], ["O", 0.679, 0.3509, 0.9638], ["O", 0.3311, 0.1575, 0.9643], ["O", 0.1536, 0.4924, 0.9214], ["O", 0.3263, 0.6988, 0.8578], ["O", 0.2348, 0.1311, 0.8202], ["O", 0.9666, 0.6219, 0.9195], ["O", 0.317, 0.6502, 0.9645], ["O", 0.8484, 0.5464, 0.6756], ["O", 0.5346, 0.8379, 0.67], ["O", 0.9905, 0.1802, 0.9164], ["O", 0.491, 0.0713, 0.9048], ["O", 0.6981, 0.0084, 0.7944], ["O", 0.5153, 0.5233, 0.6233], ["O", 0.2228, 0.7643, 0.7219], ["Ta", 0.0242, 0.6843, 0.6958], ["O", 0.3342, 0.6503, 0.6235], ["O", 0.8158, 0.145, 0.6228], ["Ta", 0.4842, 0.1665, 0.6519], ["O", 0.5817, 0.9618, 0.857], ["O", 0.2271, 0.6508, 0.7732], ["O", 0.8596, 0.1063, 0.7393], ["O", 0.6572, 0.9364, 0.9154], ["Sc", 0.3328, 0.479, 0.9433], ["Ta", 0.6522, 0.7646, 0.9253], ["O", 0.5434, 0.2655, 0.8257], ["O", 0.6355, 0.1442, 0.6701], ["O", 0.6763, 0.5815, 0.9182], ["Ta", 0.4955, 0.6679, 0.6512], ["O", 0.9304, 0.4847, 0.8362], ["O", 0.9431, 0.628, 0.7318], ["O", 0.0056, 0.818, 0.821], ["O", 0.8367, 0.6538, 0.9665], ["O", 0.6895, 0.5413, 0.8345], ["O", 0.9499, 0.1464, 0.837], ["Ta", 0.301, 0.6579, 0.8117], ["O", 0.6668, 0.8103, 0.9644], ["Ta", 0.2017, 0.9481, 0.8159], ["O", 0.1551, 0.4526, 0.8136], ["O", 0.6512, 0.8368, 0.6239], ["O", 0.4634, 0.6702, 0.7996], ["O", 0.0099, 0.002, 0.6235]]}, "definitions": "The barrier for holes is the channel's valence edge less the insulator's, and that for electrons is the insulator's conduction edge less the channel's. By our own rule, the glass's valence edge passes over one filled level for every 20 anions, which in oxides usually puts it 0.2 to 0.7 eV under the highest, and with nitrogen can put it further. Its conduction edge passes over up to as many empty levels that are spread over fewer than ten atoms.", "run_times": ["r²SCAN and HSE06 on the channel's crystal (8 atoms): 8 s on 16 vCPUs (Intel Xeon).", "melt, quench and vibrations of the glass with PET-MAD, 6 runs (96 atoms): 1,505 to 1,688 s each on 4 vCPUs (AMD EPYC).", "r²SCAN relaxation of the glass in the DFT code, 6 runs (96 atoms): 323 to 549 s each on 16 vCPUs (Intel Xeon).", "levels of the glass in the DFT code, once with HSE06 and twice with dielectric-dependent PBE0, 6 runs (96 atoms): 288 to 812 s each on 16 vCPUs (Intel Xeon).", "melt and quench of the insulator on the channel with PET-MAD, 10 runs (276 atoms): 730 to 1,356 s each on 16 vCPUs (AMD EPYC, Intel Xeon).", "r²SCAN relaxation of the stack in the DFT code, 10 runs (372 atoms): 285 to 826 s each on 16 vCPUs (AMD EPYC, Intel Xeon)."]}